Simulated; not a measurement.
{"formula": "RbCuCl3", "space_group": "C2/c", "property": "infrared spectrum", "method": {"name": "r²SCAN+rVV10, from the harmonic vibrations at Γ and the Born charges, with those charges from Berry phases, and with the electronic permittivity in HSE06", "program": "dft", "known_error": "In our tests of r²SCAN on 200 measured infrared and Raman lines of 41 crystals, half of the frequencies were within 1.6% and nine in ten within 7%, soft ones worst, but no intensity was compared with a measurement; none of those tests was on a magnet."}, "notes": ["In our tests HSE06's electronic permittivity was 5% below the measured one in MnO, and 7 to 25% below PBEsol+U's in four oxides.", "By symmetry, the optical modes are 13Ag + 14Bg, seen in Raman spectra alone; and 15Au + 15Bu, seen in infrared spectra alone.", "Only a few kinds of bond are examined in naming a mode's motion, so it may also stretch others.", "The magnetic order has less symmetry than the atoms, and the modes are averaged over its domains, so any splitting that it causes is left out.", "The lines are at their harmonic, transverse frequencies. Stability away from Γ wasn't calculated. Intensities are areas, averaged over directions and for a mole of the formula as it's written. A relative one has the largest as 100, and is null where symmetry forbids the line. Brackets give the direction of the field that is absorbed. Only the main shares of the kinetic energy are given.", "The remaining notes are on the crystal's structure and ground state.", "A real form can lie above another if it is made at high pressure or temperature. DFT can also misrank two forms, as r²SCAN puts rutile above anatase, and hcp Co above bcc.", "Without a U, the gap in r²SCAN+rVV10 of a compound with moments on an open d shell can be several times too narrow.", "r²SCAN+rVV10 can choose the wrong magnetic order, or give one to a crystal that really has none."], "caution": "Some of these results are doubtful; see the notes after them.", "structure": {"cell": {"a": 11.945, "b": 6.84, "c": 12.099, "beta": 90.53}, "sites": [["Rb", "8f", 0.1669, 0.4795, 0.3733], ["Cu", "4a", 0, 0, 0], ["Cu", "4e", 0, 0.9571, 0.25], ["Cl", "8f", 0.0745, 0.2025, 0.1377], ["Cl", "8f", 0.0847, 0.2764, 0.6434], ["Cl", "8f", 0.1645, 0.0181, 0.9052]], "relaxed_in": "r²SCAN+rVV10", "starting_structure": "a calculated one from the Materials Project"}, "values": {"infrared_active_lines": 30, "strongest_line_cm-1": 240, "its_intensity_km_per_mol": 82.4, "total_intensity_km_per_mol": 438, "highest_polar_longitudinal_frequency_cm-1": 307, "lines": [{"frequency_cm-1": 37, "symmetry": "Ag", "relative_intensity": null, "raman_active": true, "kinetic_energy": "Rb 42%, Cl 40%, Cu 18%"}, {"frequency_cm-1": 37, "symmetry": "Bg", "relative_intensity": null, "raman_active": true, "kinetic_energy": "Rb 72%, Cl 20%"}, {"frequency_cm-1": 38, "symmetry": "Au (∥ b)", "relative_intensity": 0, "raman_active": false, "kinetic_energy": "Rb 66%, Cl 24%"}, {"frequency_cm-1": 39, "symmetry": "Bu (⊥ b)", "relative_intensity": 5, "raman_active": false, "kinetic_energy": "Rb 51%, Cl 35%"}, {"frequency_cm-1": 46, "symmetry": "Ag", "relative_intensity": null, "raman_active": true, "kinetic_energy": "Rb 91%"}, {"frequency_cm-1": 52, "symmetry": "Bu (⊥ b)", "relative_intensity": 13, "raman_active": false, "kinetic_energy": "Rb 50%, Cu 28%, Cl 22%"}, {"frequency_cm-1": 56, "symmetry": "Au (∥ b)", "relative_intensity": 2, "raman_active": false, "kinetic_energy": "Rb 71%, Cl 19%"}, {"frequency_cm-1": 61, "symmetry": "Bg", "relative_intensity": null, "raman_active": true, "kinetic_energy": "Rb 86%"}, {"frequency_cm-1": 64, "symmetry": "Bg", "relative_intensity": null, "raman_active": true, "kinetic_energy": "Rb 71%, Cl 21%"}, {"frequency_cm-1": 68, "symmetry": "Bg", "relative_intensity": null, "raman_active": true, "kinetic_energy": "Cl 95%"}, {"frequency_cm-1": 70, "symmetry": "Ag", "relative_intensity": null, "raman_active": true, "kinetic_energy": "Rb 89%"}, {"frequency_cm-1": 71, "symmetry": "Bu (⊥ b)", "relative_intensity": 0, "raman_active": false, "kinetic_energy": "Rb 51%, Cl 35%"}, {"frequency_cm-1": 75, "symmetry": "Ag", "relative_intensity": null, "raman_active": true, "kinetic_energy": "Rb 56%, Cl 31%"}, {"frequency_cm-1": 76, "symmetry": "Au (∥ b)", "relative_intensity": 32, "raman_active": false, "kinetic_energy": "Rb 46%, Cl 31%, Cu 23%"}, {"frequency_cm-1": 78, "symmetry": "Bg", "relative_intensity": null, "raman_active": true, "kinetic_energy": "Rb 44%, Cl 31%, Cu 25%"}, {"frequency_cm-1": 80, "symmetry": "Au (∥ b)", "relative_intensity": 0, "raman_active": false, "kinetic_energy": "Rb 50%, Cl 30%, Cu 20%"}, {"frequency_cm-1": 82, "symmetry": "Bu (⊥ b)", "relative_intensity": 17, "raman_active": false, "kinetic_energy": "Cu 48%, Rb 40%"}, {"frequency_cm-1": 85, "symmetry": "Au (∥ b)", "relative_intensity": 1, "raman_active": false, "kinetic_energy": "Cu 67%, Rb 23%"}, {"frequency_cm-1": 87, "symmetry": "Bu (⊥ b)", "relative_intensity": 4, "raman_active": false, "kinetic_energy": "Cu 42%, Cl 40%, Rb 18%"}, {"frequency_cm-1": 88, "symmetry": "Bg", "relative_intensity": null, "raman_active": true, "kinetic_energy": "Cu 51%, Cl 43%"}, {"frequency_cm-1": 96, "symmetry": "Au (∥ b)", "relative_intensity": 5, "raman_active": false, "kinetic_energy": "Cl 73%, Cu 24%"}, {"frequency_cm-1": 96, "symmetry": "Bu (⊥ b)", "relative_intensity": 35, "raman_active": false, "kinetic_energy": "Cl 64%, Cu 23%"}, {"frequency_cm-1": 96, "symmetry": "Ag", "relative_intensity": null, "raman_active": true, "kinetic_energy": "Cl 88%"}, {"frequency_cm-1": 98, "symmetry": "Bu (⊥ b)", "relative_intensity": 41, "raman_active": false, "kinetic_energy": "Cu 49%, Cl 45%", "motion": "stretches Cu–Cl"}, {"frequency_cm-1": 106, "symmetry": "Bg", "relative_intensity": null, "raman_active": true, "kinetic_energy": "Cl 84%", "motion": "stretches Cu–Cl"}, {"frequency_cm-1": 113, "symmetry": "Au (∥ b)", "relative_intensity": 2, "raman_active": false, "kinetic_energy": "Cl 69%, Cu 30%"}, {"frequency_cm-1": 114, "symmetry": "Ag", "relative_intensity": null, "raman_active": true, "kinetic_energy": "Cl 94%"}, {"frequency_cm-1": 124, "symmetry": "Bg", "relative_intensity": null, "raman_active": true, "kinetic_energy": "Cl 86%"}, {"frequency_cm-1": 125, "symmetry": "Ag", "relative_intensity": null, "raman_active": true, "kinetic_energy": "Cl 98%"}, {"frequency_cm-1": 135, "symmetry": "Bu (⊥ b)", "relative_intensity": 44, "raman_active": false, "kinetic_energy": "Cl 61%, Cu 37%"}, {"frequency_cm-1": 138, "symmetry": "Bg", "relative_intensity": null, "raman_active": true, "kinetic_energy": "Cl 75%, Cu 25%"}, {"frequency_cm-1": 139, "symmetry": "Au (∥ b)", "relative_intensity": 6, "raman_active": false, "kinetic_energy": "Cl 81%, Cu 17%"}, {"frequency_cm-1": 140, "symmetry": "Ag", "relative_intensity": null, "raman_active": true, "kinetic_energy": "Cl 94%"}, {"frequency_cm-1": 152, "symmetry": "Bu (⊥ b)", "relative_intensity": 16, "raman_active": false, "kinetic_energy": "Cl 86%"}, {"frequency_cm-1": 162, "symmetry": "Bg", "relative_intensity": null, "raman_active": true, "kinetic_energy": "Cl 86%"}, {"frequency_cm-1": 164, "symmetry": "Au (∥ b)", "relative_intensity": 11, "raman_active": false, "kinetic_energy": "Cl 83%, Cu 16%"}, {"frequency_cm-1": 166, "symmetry": "Bu (⊥ b)", "relative_intensity": 0, "raman_active": false, "kinetic_energy": "Cl 84%, Cu 15%"}, {"frequency_cm-1": 176, "symmetry": "Au (∥ b)", "relative_intensity": 6, "raman_active": false, "kinetic_energy": "Cl 87%"}, {"frequency_cm-1": 179, "symmetry": "Ag", "relative_intensity": null, "raman_active": true, "kinetic_energy": "Cl 83%, Cu 16%"}, {"frequency_cm-1": 179, "symmetry": "Bu (⊥ b)", "relative_intensity": 7, "raman_active": false, "kinetic_energy": "Cl 87%"}, {"frequency_cm-1": 181, "symmetry": "Bg", "relative_intensity": null, "raman_active": true, "kinetic_energy": "Cl 95%", "motion": "stretches Cu–Cl"}, {"frequency_cm-1": 187, "symmetry": "Bu (⊥ b)", "relative_intensity": 7, "raman_active": false, "kinetic_energy": "Cl 74%, Cu 25%"}, {"frequency_cm-1": 190, "symmetry": "Au (∥ b)", "relative_intensity": 0, "raman_active": false, "kinetic_energy": "Cl 81%, Cu 17%"}, {"frequency_cm-1": 193, "symmetry": "Bg", "relative_intensity": null, "raman_active": true, "kinetic_energy": "Cl 99%"}, {"frequency_cm-1": 196, "symmetry": "Ag", "relative_intensity": null, "raman_active": true, "kinetic_energy": "Cl 97%"}, {"frequency_cm-1": 240, "symmetry": "Bu (⊥ b)", "relative_intensity": 100, "raman_active": false, "kinetic_energy": "Cl 57%, Cu 43%", "motion": "stretches Cu–Cl"}, {"frequency_cm-1": 246, "symmetry": "Au (∥ b)", "relative_intensity": 6, "raman_active": false, "kinetic_energy": "Cl 80%, Cu 20%", "motion": "stretches Cu–Cl"}, {"frequency_cm-1": 247, "symmetry": "Ag", "relative_intensity": null, "raman_active": true, "kinetic_energy": "Cl 98%", "motion": "stretches Cu–Cl"}, {"frequency_cm-1": 255, "symmetry": "Bg", "relative_intensity": null, "raman_active": true, "kinetic_energy": "Cl 87%", "motion": "stretches Cu–Cl"}, {"frequency_cm-1": 265, "symmetry": "Ag", "relative_intensity": null, "raman_active": true, "kinetic_energy": "Cl 69%, Cu 30%", "motion": "stretches Cu–Cl"}, {"frequency_cm-1": 268, "symmetry": "Au (∥ b)", "relative_intensity": 0, "raman_active": false, "kinetic_energy": "Cl 75%, Cu 25%", "motion": "stretches Cu–Cl"}, {"frequency_cm-1": 275, "symmetry": "Au (∥ b)", "relative_intensity": 67, "raman_active": false, "kinetic_energy": "Cl 56%, Cu 44%", "motion": "stretches Cu–Cl"}, {"frequency_cm-1": 279, "symmetry": "Bu (⊥ b)", "relative_intensity": 95, "raman_active": false, "kinetic_energy": "Cl 53%, Cu 47%", "motion": "stretches Cu–Cl"}, {"frequency_cm-1": 281, "symmetry": "Ag", "relative_intensity": null, "raman_active": true, "kinetic_energy": "Cl 91%", "motion": "stretches Cu–Cl"}, {"frequency_cm-1": 291, "symmetry": "Bg", "relative_intensity": null, "raman_active": true, "kinetic_energy": "Cl 67%, Cu 33%", "motion": "stretches Cu–Cl"}, {"frequency_cm-1": 299, "symmetry": "Au (∥ b)", "relative_intensity": 0, "raman_active": false, "kinetic_energy": "Cl 61%, Cu 39%", "motion": "stretches Cu–Cl"}, {"frequency_cm-1": 302, "symmetry": "Bu (⊥ b)", "relative_intensity": 7, "raman_active": false, "kinetic_energy": "Cl 60%, Cu 40%", "motion": "stretches Cu–Cl"}]}, "ground_state": {"method": "r²SCAN+rVV10", "program": "dft", "energy_above_hull_meV_per_atom": 15, "magnetic_order": "antiferromagnetic"}, "notes_on_the_results": {"notes": ["The second strongest line, at 279 cm⁻¹, is 95% as strong as the strongest, so a small error could make them change places.", "The Born charges, as means over directions and each element's atoms, are 1.32 for Rb, 1.56 for Cu and −0.96 for Cl. A line's dipole needn't follow from the mean Born charges, since their principal values run from 1.01 to 2.22 for Cu and from −1.33 to −0.38 for Cl.", "The remaining notes are on the crystal's structure and ground state.", "The crystal lies 15 meV per atom above another structure of this formula, one from the Materials Project in space group I4/mcm."]}, "run_times": {"this_property": ["r²SCAN+rVV10 finite-difference Γ-point phonons with their ground state (40 atoms, 24 k-points, spin-polarised): 55 min on 16 vCPUs (Intel Xeon).", "r²SCAN+rVV10 single point with Berry-phase polarisation, 61 runs (40 atoms, 72 k-points, spin-polarised): 88 s to 7.2 min each on 16 vCPUs, summing to 4.4 h.", "HSE06 single point (40 atoms, 8 k-points, spin-polarised): 1.8 min on 16 vCPUs (AMD EPYC).", "HSE06 DFPT permittivity and Born charges with their ground state (40 atoms, 8 k-points, further k-points of its own for the field's response, spin-polarised): 54 min on 32 vCPUs (Intel Xeon).", "Together these used 114 vCPU-hours."]}}